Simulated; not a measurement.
{"formula": "Ba2YCu4O8", "space_group": "Cmmm", "property": "magnetic ground state among collinear orders", "method": {"name": "r²SCAN", "program": "dft", "known_error": "On oxides and halides that come out as metals without a U in our tests, it told rightly whether a magnet has a net moment or is an antiferromagnet in 25 of 44, and gave moments to 32 of 38 that have no magnetic order."}, "notes": ["The moments are spins alone, and a site's is that within a sphere whose radius is about 0.4 of its atom's shortest bond.", "A label such as Cu2 counts that element's sites, in the structure's order.", "Without a U, r²SCAN can turn an insulating oxide or halide with moments into a metal.", "r²SCAN can give a metal moments that are too large, or that the real one lacks, and can choose the wrong order."], "caution": "Some of these results are doubtful; see the notes after them.", "values": {"magnetic_order": "antiferromagnetic", "kind_of_order_is_decided_in_this_method": true, "net_moment_μB_per_formula_unit": 0.0, "site_moments_μB": {"Cu2": [0.48, -0.48]}, "list_of_orders": [{"order": "the ground state's order (spins opposed in all of the Cu2–Cu2 pairs at 3.85 Å)", "energy_meV_per_magnetic_atom": -38}, {"order": "parallel spins (0.2 μB on Cu)", "energy_meV_per_magnetic_atom": 0}]}, "structure": {"cell": {"a": 3.854, "b": 27.1, "c": 3.857}, "sites": [["Ba", "4i", 0, 0.1352, 0], ["Y", "2a", 0, 0, 0], ["Cu", "4j", 0, 0.2872, 0.5], ["Cu", "4j", 0, 0.4389, 0.5], ["O", "4i", 0, 0.4472, 0], ["O", "4j", 0, 0.0525, 0.5], ["O", "4j", 0, 0.2182, 0.5], ["O", "4j", 0, 0.3543, 0.5]], "relaxed_in": "r²SCAN", "starting_structure": "a measured one from the Crystallography Open Database"}, "ground_state": {"method": "r²SCAN", "program": "dft", "energy_above_hull_meV_per_atom": 0}, "notes_on_the_results": {"notes": ["By their coarse meshes of k-points, the list's energies can be several meV off.", "Learned potentials relaxed some other structures of this formula and put them higher, and DFT didn't calculate them, so one may still be lower.", "Spins are parallel out to 3.31 Å, and opposed in all of the Cu2–Cu2 pairs at 3.86 Å and in all at 5.08 Å. The spins form alternating (111) layers, 2.7 Å apart. The pairs that O bridges at over 140° are Cu–O–Cu at 3.86 Å (166 to 167°), all opposed.", "This is the lowest state found from ten collinear starts. The list's distances and energies, per magnetic atom, are from rougher runs with fewer k-points, on the structure relaxed from parallel spins. With the two compared states relaxed and with the full k-points, this state lies 40 meV per magnetic atom below parallel spins. The atoms that count as magnetic here are half of the Cu."]}}